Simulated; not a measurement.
{"formula": "InSiTe3", "space_group": "C2/m", "property": "Seebeck coefficient against doping and temperature", "of": {"carriers": "electrons"}, "method": {"name": "Boltzmann equation at a constant relaxation time, on r²SCAN's bands with spin–orbit coupling and without rVV10", "program": "The DFT code and BoltzTraP2 26.3.1", "known_error": "In our tests on 18 doped crystals with gaps under 1 eV in r²SCAN, it missed 76 measured coefficients by 24 μV/K in the median, and nine in ten by under 100."}, "notes": ["BoltzTraP2 interpolated the bands from 351 k-points that symmetry leaves distinct, and misses further points near the edges by about 2 meV.", "Each mass is that of one parabolic band with as many electrons and the same conductivity or Seebeck coefficient. Those are of the electrons alone, and count the undoped crystal's own among them.", "The values without an axis are for grains of all orientations side by side. In so low a symmetry the axes are the conductivity's principal ones, which are found anew at each doping and temperature.", "While one sign of carrier conducts, the coefficient depends on how the relaxation time changes with energy, and not on its length. The second set of values has scattering in proportion to the density of states, which in doped crystals missed measurements by more, nearly always falling short, and sometimes had the wrong sign.", "The highest power factor is sought among the dopings of 10¹⁷ to 10²¹ per cm³ that give the coefficient the carriers' own sign, and leave the Fermi level within 0.5 eV of the gap.", "Doping only moves the Fermi level in the static crystal's bands, which is crude at 10²¹ per cm³. Phonon drag and polarons are left out, and whether the crystal can be so doped or so heated isn't calculated.", "The remaining notes are on the crystal's structure and ground state.", "Without spin–orbit coupling, a narrow gap in r²SCAN+rVV10 of a compound of Sb, Te, Hg or Tl can be too wide as well as too narrow.", "With spin–orbit coupling a gap in r²SCAN+rVV10 is usually too narrow, so it needn't be nearer the real one than the gap without."], "caution": "Some of these results are doubtful; see the notes after them.", "values": {"net_doping_per_cm3": [1e+18, 1e+19, 1e+20, 1e+21], "seebeck_coefficient_microvolt_per_K": {"300 K": [-497, -302, -132, -45], "600 K": [-576, -406, -220, -82], "900 K": [-170, -404, -274, -111]}, "seebeck_coefficient_with_scattering_by_density_of_states_microvolt_per_K": {"300 K": [-434, -240, -72, -23], "600 K": [-489, -330, -146, -46], "900 K": [-102, -325, -202, -70]}, "seebeck_coefficient_by_axis_microvolt_per_K": {"best conducting": {"300 K": [-492, -298, -131, -36], "600 K": [-575, -403, -218, -68], "900 K": [-187, -406, -267, -96]}, "second": {"300 K": [-491, -296, -128, -45], "600 K": [-586, -401, -215, -82], "900 K": [-23, -422, -270, -134]}, "third": {"300 K": [-515, -318, -138, -63], "600 K": [-563, -418, -230, -104], "900 K": [-323, -381, -293, -111]}}, "conductivity_over_relaxation_time_1e18_per_ohm_m_s": {"300 K": [0.052, 0.52, 4.8, 31], "600 K": [0.045, 0.44, 4.1, 31], "900 K": [0.19, 0.42, 3.6, 29]}, "conductivity_over_relaxation_time_by_axis_1e18_per_ohm_m_s": {"best conducting": {"300 K": [0.076, 0.76, 6.9, 46], "600 K": [0.064, 0.62, 5.9, 42], "900 K": [0.26, 0.58, 5.0, 38]}, "second": {"300 K": [0.049, 0.48, 4.2, 25], "600 K": [0.04, 0.39, 3.6, 25], "900 K": [0.18, 0.36, 3.1, 25]}, "third": {"300 K": [0.032, 0.33, 3.3, 23], "600 K": [0.032, 0.3, 2.9, 25], "900 K": [0.14, 0.32, 2.7, 24]}}, "undoped_seebeck_coefficient_microvolt_per_K": {"600 K": -23, "900 K": -92}, "undoped_seebeck_coefficient_with_scattering_by_density_of_states_microvolt_per_K": {"600 K": 120, "900 K": -36}, "undoped_seebeck_coefficient_by_axis_microvolt_per_K": {"best conducting": {"600 K": -38, "900 K": -109}, "second": {"600 K": 224, "900 K": 62}, "third": {"600 K": -392, "900 K": -276}}, "undoped_conductivity_over_relaxation_time_1e18_per_ohm_m_s": {"600 K": 0.012, "900 K": 0.19}, "undoped_conductivity_over_relaxation_time_by_axis_1e18_per_ohm_m_s": {"best conducting": {"600 K": 0.016, "900 K": 0.25}, "second": {"600 K": 0.012, "900 K": 0.18}, "third": {"600 K": 0.0072, "900 K": 0.13}}, "undoped_carriers_of_each_sign_per_cm3": {"600 K": 1.4e+17, "900 K": 2.9e+18}, "fermi_level_above_the_conduction_band_bottom_eV": {"300 K": [-0.08, -0.02, 0.06, 0.24], "600 K": [-0.23, -0.11, 0.02, 0.23], "900 K": [-0.31, -0.22, -0.04, 0.22]}, "conductivity_mass_in_electron_masses": {"300 K": [0.54, 0.54, 0.58, 0.9], "600 K": [0.64, 0.65, 0.68, 0.92], "900 K": [0.75, 0.76, 0.78, 0.97]}, "seebeck_mass_in_electron_masses": {"300 K": [1.0, 1.0, 1.1, 1.5], "600 K": [1.2, 1.2, 1.2, 1.4], "900 K": [1.3, 1.3, 1.3, 1.4]}, "highest_power_factor_over_relaxation_time_1e10_W_per_m_K2_s": {"300 K": 8.4, "600 K": 24, "900 K": 39}, "doping_at_that_power_factor_per_cm3": {"300 K": 1e+20, "600 K": 4e+20, "900 K": 5e+20}, "seebeck_coefficient_at_that_power_factor_microvolt_per_K": {"300 K": -123, "600 K": -136, "900 K": -153}, "gap_of_these_bands_eV": 0.66}, "structure": {"cell": {"a": 7.067, "b": 12.245, "c": 7.675, "beta": 107.58}, "sites": [["In", "4g", 0, 0.1669, 0], ["Si", "4i", 0.4477, 0, 0.8418], ["Te", "4i", 0.2461, 0, 0.2591], ["Te", "8j", 0.2449, 0.1696, 0.7413]], "relaxed_in": "r²SCAN+rVV10", "starting_structure": "a calculated one from the Alexandria database"}, "ground_state": {"method": "r²SCAN+rVV10", "program": "dft", "energy_above_hull_meV_per_atom": 0, "magnetic_order": "none"}, "notes_on_the_results": {"notes": ["The undoped crystal's own electrons and holes change the coefficient by 10 μV/K or more up to 10¹⁸ per cm³ at 600 K and up to 10¹⁹ at 900 K, and the second set's often at heavier doping and lower temperature too. Those values hang on the gap, and on giving electrons and holes the same relaxation time. r²SCAN usually makes a gap too narrow. HSE06 gives these bands a gap of 0.91 eV.", "The bands have a gap of 0.66 eV, against a gap of 0.79 eV without spin–orbit coupling.", "Within 0.3 eV of their bottom, the conduction bands have minima at a point near k = (0.58, 0.02, −0.4) (2 valleys) and at Γ (one valley, 0.28 eV higher). Here k is in the reciprocal axes of the conventional cell. Valleys with a barrier of under 15 meV between them count as one.", "The undoped values hang on the gap, and the coefficient above all on the assumption that electrons and holes have the same relaxation time. At 600 K the two sets disagree even in its sign, so the bands alone don't settle it. At 300 K the gap is too wide for the sums to give them."]}, "run_times": {"this_property": ["r²SCAN single point, 2 runs (10 atoms): 6 s (30 k-points) and 16 s (135 k-points) on 4 vCPUs (AMD EPYC).", "r²SCAN single point with band energies (10 atoms, 80 k-points, bands at 131 k-points): 10 s on 16 vCPUs (AMD EPYC).", "r²SCAN single point with band energies, 2 runs (10 atoms, 80 k-points): 12 s (bands at 35 k-points) and 12 s (bands at 30 k-points) on 4 vCPUs (AMD EPYC).", "r²SCAN+SOC single point with band energies, 3 runs (10 atoms, 4×4×4 k-mesh): from 21 s (bands at 46 k-points) to 72 s (bands at 204 k-points) on 16 vCPUs (AMD EPYC), summing to 2.4 min.", "BoltzTraP2, band interpolation and Boltzmann transport (10 atoms, 7 bands, 351 irreducible k-points): 4 s on 4 vCPUs (AMD EPYC).", "BoltzTraP2, band interpolation and search for valleys (10 atoms, 7 bands, 351 irreducible k-points): 3 s on 4 vCPUs (AMD EPYC).", "Together these used 44 vCPU-minutes."]}}